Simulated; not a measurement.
{"formula": "C12H16Cl2CuN4O4", "space_group": "P2_1/c", "property": "Bader charges", "method": {"name": "r²SCAN+rVV10, with Bader's analysis of the density", "program": "our DFT code", "known_error": "In our tests on over 100 crystals, our DFT code's and VASP's mean charges of an element differed by 0.01 e in the median, and by about 0.3 e at most, in perchlorates, where our DFT code's match a calculation with all the electrons."}, "notes": ["Sites are numbered by element in the order of the structure's list, and are given only where an element's atoms differ by 0.05 e or more.", "A Bader charge is not an oxidation state: in a salt it's usually smaller, and in an alloy it also counts how the atoms share the space.", "Our own script averages the atoms' charges, and gives any maximum of the density on a bond between two like atoms of a non-metal or metalloid to those atoms.", "The remaining notes are on the crystal's structure and ground state.", "r²SCAN binds monovalent Cu in oxides too weakly against divalent Cu and the metal, by about 0.1 eV for each Cu atom in our test against measurement. So it makes Cu₂O unstable against CuO and Cu, though the real one is stable.", "Without a U, the gap in r²SCAN+rVV10 of a compound with moments on an open d shell can be several times too narrow.", "r²SCAN+rVV10 can choose the wrong magnetic order, or give one to a crystal that really has none."], "caution": "The crystal's structure or ground state is in some doubt; see the notes after the results.", "values": {"mean_charges_e": {"N": -1.33, "H": 0.33, "Cu": 1.24, "C": 0.43, "O": -1.21, "Cl": -0.77}, "charges_of_unlike_sites_e": {"H1": 0.6, "H2": 0.6, "H3": 0.11, "H4": 0.49, "H5": 0.11, "H6": 0.5, "H7": 0.1, "H8": 0.15, "C1": 0.53, "C2": 1.54, "C3": -0.01, "C4": -0.01, "C5": 0.53, "C6": 0.0}, "mean_basin_volumes_Å3": {"N": 14.5, "H": 4.1, "Cu": 9.4, "C": 9.6, "O": 17.4, "Cl": 33.0}}, "structure": {"cell": {"a": 6.162, "b": 9.989, "c": 13.409, "beta": 111.77}, "sites": [["N", "4e", 0.214, 0.1403, 0.0785], ["N", "4e", 0.2717, 0.635, 1.0002], ["H", "4e", 0.0045, 0.0105, 0.7814], ["H", "4e", 0.1166, 0.1459, 0.838], ["H", "4e", 0.1463, 0.0389, 0.6379], ["H", "4e", 0.2124, 0.5508, 0.9552], ["H", "4e", 0.2356, 0.7162, 0.2669], ["H", "4e", 0.4455, 0.6398, 0.0479], ["H", "4e", 0.4263, 0.5649, 0.7603], ["H", "4e", 0.4797, 0.5318, 0.3772], ["Cu", "2a", 0, 0, 0], ["C", "4e", 0.1092, 0.2421, 0.5802], ["C", "4e", 0.1439, 0.744, 0.9888], ["C", "4e", 0.2328, 0.1334, 0.6376], ["C", "4e", 0.4216, 0.7312, 0.3095], ["C", "4e", 0.4435, 0.127, 0.1304], ["C", "4e", 0.4713, 0.1479, 0.6945], ["O", "4e", 0.1044, 0.0503, 0.8494], ["O", "4e", 0.2292, 0.649, 0.5366], ["Cl", "4e", 0.1765, 0.1297, 0.3506]], "relaxed_in": "r²SCAN+rVV10", "starting_structure": "a measured one from the Crystallography Open Database"}, "ground_state": {"method": "r²SCAN+rVV10", "program": "our DFT code", "energy_above_hull_meV_per_atom": 174, "magnetic_order": "ferromagnetic", "kind_of_order_is_decided_in_this_method": false}, "notes_on_the_results": {"notes": ["The remaining notes are on the crystal's structure and ground state.", "Its volume ends 5% smaller than in the measured structure from which it began. The calculation leaves out thermal and zero-point expansion.", "The magnetic order is undecided, since the lowest states are too close to rank with confidence."]}, "run_times": {"this_property": ["Our DFT code, r²SCAN+rVV10 single point with Bader charges (78 atoms, 60 k-points, spin-polarised): 67 s on 16 vCPUs (AMD EPYC)."]}}